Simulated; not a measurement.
{"formula": "EuCo2As2", "space_group": "I4/mmm", "property": "magnetic moments under pressure", "method": {"name": "r²SCAN, from cells of slightly less and more volume with the shape and atoms relaxed, at 0 K", "program": "dft", "known_error": "In our tests of r²SCAN on three strongly magnetic metals, the net moment's fall with pressure was within 12% of the measured one in two of them, but three times too small in YFe₂, and in 29 crystals whose d ln m/d ln V was 1 or more, another meta-GGA found no magnetic order in half, and typically differed by a factor of two in the rest."}, "notes": ["The remaining notes are on the crystal's structure and ground state.", "r²SCAN puts Eu's filled 4f levels too high, which narrows the gap of a compound of divalent Eu or closes it, and its volume can be 5% too small.", "r²SCAN can give a metal moments that are too large, or that the real one lacks, and can choose the wrong order."], "structure": {"cell": {"a": 4.023, "c": 10.389}, "sites": [["Eu", "2a", 0, 0, 0], ["Co", "4d", 0, 0.5, 0.25], ["As", "4e", 0, 0, 0.3603]], "relaxed_in": "r²SCAN", "starting_structure": "a calculated one from the Materials Project"}, "values": {"log_moment_slope_with_log_volume": 0.18, "hydrostatic_bulk_modulus_GPa": 81.3}, "measured": ["Measured: bulk modulus 48 GPa (powder, synchrotron XRD in a diamond anvil cell)."], "ground_state": {"method": "r²SCAN", "program": "dft", "energy_above_hull_meV_per_atom": 0, "magnetic_order": "ferromagnetic"}, "notes_on_the_results": {"notes": ["With 2% less and more volume (steps of 0.02 in ln V), and the shape and atoms relaxed, in the same magnetic order, the pressure changes by +1.74 and −1.51 GPa, which is a bulk modulus of 81.3 GPa. Each 1% of volume changes a by 0.17% and c by 0.66%.", "The integral of the spin density's size, which is 1.81 μB per atom, changes by −0.42% when squeezed and by +0.31% when stretched, so d ln m/d ln V is 0.18. The net moment changes by −0.036 and +0.026 μB per formula unit."]}, "run_times": {"this_property": ["r²SCAN relaxation in a fixed cell, 7 runs (5 atoms, 1,125 k-points, spin-polarised): from 8 s to 23 s (both of those: 2 steps) on 16 vCPUs, summing to 98 s."]}}